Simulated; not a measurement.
{"formula": "TaRhPdPt", "space_group": "I-4m2", "property": "electric field gradients and quadrupole couplings", "method": {"name": "r²SCAN", "program": "our DFT code", "known_error": "These runs use's own PAW data, which differ from the ground state's."}, "notes": ["The gradients are for atoms at rest. Vzz is the tensor's principal value of largest size. A coupling is the size of eQVzz/h, for the isotope's tabulated quadrupole moment Q (Stone, IAEA, INDC(NDS)-0833, 2021).", "Spin–orbit coupling is left out, which can move the gradients at and beside Ta and Pt. In our tests it moved some heavy elements' by next to nothing, and Bi's in Bi₂Se₃ by over half.", "We haven't compared a gradient at Pt with measurement, so the known error doesn't cover it."], "caution": "Some of these results are doubtful; see the notes after them.", "values": {"sites": {"Ta": {"Vzz_1e21_V_per_m2": -11.5, "asymmetry": 0.0, "isotope": "181Ta", "quadrupole_coupling_size_MHz": 882, "highest_NQR_line_MHz": 189}, "Rh": {"Vzz_1e21_V_per_m2": 2.33, "asymmetry": 0.0}, "Pd": {"Vzz_1e21_V_per_m2": -10.6, "asymmetry": 0.0, "isotope": "105Pd", "quadrupole_coupling_size_MHz": 169, "highest_NQR_line_MHz": 50.7}, "Pt": {"Vzz_1e21_V_per_m2": 7.16, "asymmetry": 0.0, "Vzz_axis": "along c"}}}, "structure": {"cell": {"a": 3.949, "c": 7.748}, "sites": [["Ta", "2a", 0, 0, 0], ["Rh", "2c", 0, 0.5, 0.25], ["Pd", "2b", 0, 0, 0.5], ["Pt", "2d", 0, 0.5, 0.75]], "relaxed_in": "r²SCAN", "starting_structure": "a calculated one from the Alexandria database"}, "ground_state": {"method": "r²SCAN", "program": "our DFT code", "energy_above_hull_meV_per_atom": 39, "magnetic_order": "none"}, "notes_on_the_results": {"notes": ["By Löwdin's projections in our DFT code, Pt's d orbitals hold 8.87 electrons, and dxy + dx²−y² − (dxz + dyz)/2 − dz² is −0.01, with z along the axis of Vzz. These counts move charge from anions to cations, so they compare only between sites with like neighbours, and to about 0.03 electron. A positive imbalance makes Vzz more positive, but uneven p orbitals, which aren't counted, often outweigh it.", "The gradient at Pd and Pt is what is left of large parts that cancel. In our repeats of gradients over 0.3 × 10²¹ V/m² that passed our other checks, our DFT code's and VASP's sizes differed by over a quarter at 3 of 36 sites of Pd.", "At Ta, Rh and Pd, a coarser mesh of k-points may change the gradient by up to a quarter, or by 0.04 × 10²¹ V/m² where it is small."]}, "run_times": {"this_property": ["Our DFT code, r²SCAN single point with electric field gradients (4 atoms, 16,000 k-points): 1.8 min on 4 vCPUs (Intel Xeon).", "Our DFT code, r²SCAN single point with electric field gradients on a coarser k-mesh as a check (4 atoms, 6,615 k-points): 50 s on 4 vCPUs (Intel Xeon).", "Our DFT code, r²SCAN single point (4 atoms, 3,456 k-points): 24 s on 4 vCPUs (AMD EPYC).", "Together these used 12 vCPU-minutes."]}}